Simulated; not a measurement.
{"formula": "MoCrAs3", "space_group": "C2/m", "property": "band gap", "method": {"name": "HSE06, without phonons or spin–orbit coupling", "program": "dft", "known_error": "In our tests HSE06 closed several narrow gaps, of up to 0.3 eV, and an optical one of 0.75 eV. A zero can also be false where the real crystal has a lower symmetry."}, "notes": ["The run keeps the crystal's symmetry, so it could miss a gap that needs orbitals or charges to order.", "The remaining notes are on the crystal's structure and ground state.", "r²SCAN puts the magnetic metals Cr, Fe and Co too low in energy beside many of their compounds, so one that has been made can seem unstable, most of all where that element is among its competing phases.", "r²SCAN can give a metal moments that are too large, or that the real one lacks, and can choose the wrong order."], "caution": "The crystal's structure or ground state is in some doubt; see the notes after the results.", "structure": {"cell": {"a": 13.286, "b": 3.269, "c": 9.752, "beta": 126.29}, "sites": [["Mo", "4i", 0.1463, 0, 0.3661], ["Cr", "4i", 0.2491, 0, 0.1396], ["As", "4i", 0.0968, 0, 0.8253], ["As", "4i", 0.3762, 0, 0.4572], ["As", "4i", 0.3944, 0, 0.8683]], "relaxed_in": "r²SCAN", "starting_structure": "a calculated one, made by putting other elements into a structure from the Materials Project or the Crystallography Open Database and relaxing it with the learned potential PET-OMat"}, "values": {"band_gap_eV": 0.0}, "ground_state": {"method": "r²SCAN", "program": "dft", "energy_above_hull_meV_per_atom": 88, "band_gap_eV": 0.0, "magnetic_order": "antiferromagnetic"}, "notes_on_the_results": {"notes": ["The remaining notes are on the crystal's structure and ground state.", "In its magnetic order, a distortion shifts atoms by up to 0.03 Å, which is averaged out in the structure that is given."]}, "run_times": {"this_property": ["HSE06 single point with band energies (20 atoms, 48 k-points, bands at 12 k-points, spin-polarised): 86 s on 32 vCPUs (AMD EPYC).", "HSE06 single point (20 atoms, 48 k-points, spin-polarised): 72 s on 32 vCPUs (AMD EPYC).", "Together these used 84 vCPU-minutes."]}}